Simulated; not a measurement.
{"formula": "Ti2ZnSn", "space_group": "I4/mmm", "property": "electric field gradients and quadrupole couplings", "method": {"name": "r²SCAN", "program": "dft", "known_error": "In our tests on 74 crystals, 83 quadrupole couplings of various elements lay typically 10% from the measured ones, and within 25% four times in five, though small ones can be far off."}, "notes": ["The gradients are for atoms at rest. Vzz is the tensor's principal value of largest size. A coupling is the size of eQVzz/h, for the isotope's tabulated quadrupole moment Q (Stone, IAEA, INDC(NDS)-0833, 2021).", "Spin–orbit coupling is left out, which can move the gradients at and beside Sn. In our tests it moved some heavy elements' by next to nothing, and Bi's in Bi₂Se₃ by over half."], "caution": "Some of these results are doubtful; see the notes after them.", "structure": {"cell": {"a": 4.054, "c": 8.283}, "sites": [["Ti", "4d", 0, 0.5, 0.25], ["Zn", "2a", 0, 0, 0], ["Sn", "2b", 0, 0, 0.5]], "relaxed_in": "r²SCAN", "starting_structure": "a calculated one from the Alexandria database"}, "values": {"sites": {"Ti": {"Vzz_1e21_V_per_m2": 3.46, "asymmetry": 0.0, "isotope": "49Ti", "quadrupole_coupling_size_MHz": 20.7, "highest_NQR_line_MHz": 4.43}, "Zn": {"Vzz_1e21_V_per_m2": -6.56, "asymmetry": 0.0, "Vzz_axis": "along c", "isotope": "67Zn", "quadrupole_coupling_size_MHz": 19.3, "highest_NQR_line_MHz": 5.8}, "Sn": {"Vzz_1e21_V_per_m2": -12.7, "asymmetry": 0.0}}}, "ground_state": {"method": "r²SCAN", "program": "dft", "energy_above_hull_meV_per_atom": 66, "magnetic_order": "none"}, "notes_on_the_results": {"notes": ["At Ti and Sn, a coarser mesh of k-points may change the gradient by up to a quarter, or by 0.04 × 10²¹ V/m² where it is small."]}, "run_times": {"this_property": ["r²SCAN single point with electric field gradients (4 atoms, 16,000 k-points): 15 s on 16 vCPUs (AMD EPYC).", "r²SCAN single point with electric field gradients (4 atoms, 5,488 k-points): 22 s on 4 vCPUs (AMD EPYC).", "Together these used 5.5 vCPU-minutes."]}}